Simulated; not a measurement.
{"formula": "Sb3O7", "space_group": "Imma", "property": "plasma frequency and Fermi velocity", "method": {"name": "r²SCAN", "program": "The DFT code and BoltzTraP2 26.3.1", "known_error": "In our tests on 28 metals, its plasma frequencies missed the measured ones by 13% in the median and were mostly too high, most of all in the magnets Fe and FeSn, at 1.7 and 2.6 times the measured."}, "notes": ["BoltzTraP2 interpolated the bands from 13824 irreducible k-points. The sums over the Fermi surface are at 300 K, without spin–orbit coupling. The plasma frequency is Drude's, unscreened. All electrons are taken to have one mean free path λ, which isn't calculated. Correlations that make electrons heavier are left out."], "caution": "Some of these results are doubtful; see the notes after them.", "values": {"plasma_frequency_eV": 1.85, "rms_fermi_velocity_1e5_m_per_s": 5.69, "resistivity_times_mean_free_path_1e-16_ohm_m2": 84.9, "lowest_plasma_frequency_eV": 0.12, "highest_plasma_frequency_eV": 3.13, "resistivity_times_mean_free_path_along_best_axis_1e-16_ohm_m2": 30.2, "resistivity_times_mean_free_path_along_worst_axis_1e-16_ohm_m2": null}, "structure": {"cell": {"a": 7.179, "b": 7.251, "c": 10.469}, "sites": [["Sb", "4a", 0, 0, 0], ["Sb", "4b", 0, 0, 0.5], ["Sb", "4c", 0.25, 0.25, 0.25], ["O", "4e", 0, 0.25, 0.187], ["O", "4e", 0, 0.25, 0.5645], ["O", "4e", 0, 0.25, 0.9275], ["O", "16j", 0.2164, 0.0567, 0.3826]], "relaxed_in": "r²SCAN", "starting_structure": "a calculated one from the Materials Project"}, "ground_state": {"method": "r²SCAN", "program": "dft", "energy_above_hull_meV_per_atom": 126, "magnetic_order": "none"}, "notes_on_the_results": {"notes": ["The plasma frequency is 3.13 eV along b, 0.67 along a and 0.12 along c, with a root mean square of 1.85. On their own k-mesh, these sums have 0.055 states per eV and atom at the Fermi level.", "The resistivity times λ is 30.2 × 10⁻¹⁶ Ω m² along b, 453 along a and 15000 along c, with a harmonic mean of 84.9. A product of over 999 isn't given as a value, since it is only rough, and the k-mesh's noise can make it far too low.", "These figures aren't quite converged: between the two densest k-meshes that were used, the lowest, the middle and the highest plasma frequency differ by 0.01, 0.00 and 0.16 eV, and their root mean square by 5%.", "A plasma frequency under 0.2 eV may be mostly the k-mesh's noise.", "Its free electrons move almost only along one direction. Such a metal often opens a gap by a Peierls distortion, which needs a larger cell or less symmetry than the relaxation allows.", "The remaining notes are on the crystal's structure and ground state.", "Learned potentials relaxed some other structures of this formula and put them higher, and DFT didn't calculate them, so one may still be lower.", "The ground state's bands, in r²SCAN, touch or overlap only slightly, and that functional can close a real gap."]}, "run_times": {"this_property": ["r²SCAN single point with band energies, 28 runs (20 atoms, 72 k-points): from 11 s (bands at 58 k-points) to 56 s (bands at 1,270 k-points) on 16 vCPUs, summing to 20 min.", "BoltzTraP2, band interpolation and Boltzmann transport, 5 runs (20 atoms, 2 bands): from 2 s (58 irreducible k-points) to 25 s (2,158 irreducible k-points) on 4 vCPUs (AMD EPYC), summing to 36 s.", "BoltzTraP2, band interpolation and Boltzmann transport, 2 runs (20 atoms, 2 bands): 2.8 min (6,346 irreducible k-points) and 19 min (13,824 irreducible k-points) on 32 vCPUs (AMD EPYC).", "Together these used 17 vCPU-hours."]}}